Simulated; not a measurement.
{"formula": "LaZnGe", "space_group": "I4_1md", "property": "electric field gradients and quadrupole couplings", "method": {"name": "r²SCAN", "program": "dft", "known_error": "In our tests on 74 crystals, none a known magnet or with a U, 83 quadrupole couplings lay typically 10% from the measured ones, but small ones can be far off, and in four salts with nearly degenerate d orbitals Fe's Mössbauer splittings were mostly 1.6 to 3 times too large."}, "notes": ["The gradients are for atoms at rest. Vzz is the tensor's principal value of largest size. A coupling is the size of eQVzz/h, for the isotope's tabulated quadrupole moment Q (Stone, IAEA, INDC(NDS)-0833, 2021)."], "caution": "Some of these results are doubtful; see the notes after them.", "structure": {"cell": {"a": 4.321, "c": 14.852}, "sites": [["La", "4a", 0, 0, 0], ["Zn", "4a", 0, 0, 0.4172], ["Ge", "4a", 0, 0, 0.5833]], "relaxed_in": "r²SCAN", "starting_structure": "a calculated one from the Alexandria database"}, "values": {"sites": {"La": {"Vzz_1e21_V_per_m2": -1.28, "asymmetry": 0.16, "Vzz_axis": "along c", "isotope": "139La", "quadrupole_coupling_size_MHz": 6.37, "highest_NQR_line_MHz": 1.36}, "Zn": {"Vzz_1e21_V_per_m2": 2.93, "asymmetry": 0.23, "isotope": "67Zn", "quadrupole_coupling_size_MHz": 8.65, "highest_NQR_line_MHz": 2.57}, "Ge": {"Vzz_1e21_V_per_m2": -5.54, "asymmetry": 0.31, "isotope": "73Ge", "quadrupole_coupling_size_MHz": 26.2, "highest_NQR_line_MHz": 4.34}}}, "ground_state": {"method": "r²SCAN", "program": "dft", "energy_above_hull_meV_per_atom": 16, "magnetic_order": "antiferromagnetic"}, "notes_on_the_results": {"notes": ["At Zn and Ge, a coarser mesh of k-points may change the gradient by up to a quarter, or by 0.04 × 10²¹ V/m² where it is small.", "The gradients are those of the magnetic state, whose order, uneven filling of the orbitals or slight distortion can give a site a gradient or an asymmetry that the structure's symmetry forbids. Where it makes a site's atoms differ, the largest is given. Vzz runs from −1.28 to −1.18 at La. An NQR line leaves out the hyperfine field of that order, which would split it.", "The remaining notes are on the crystal's structure and ground state.", "The crystal lies 16 meV per atom above another structure of this formula, one built by analogy with a form of PrZnGe, in space group P6_3/mmc.", "Each spin is spread over several atoms or lies between them. The spin density's absolute value adds up to 0.26 μB per formula unit, and the moments within atomic spheres, without their signs, to 0.05. The state that counts as parallel spins has a net moment of 0.10 μB per formula unit. DFT often gives a metal weak moments that the real one lacks, so this one's may not be real.", "Another opposed order of its spins, which wasn't relaxed, may lie as low, and would have somewhat different moments and bands."]}, "run_times": {"this_property": ["r²SCAN single point with electric field gradients, 3 runs (24 atoms, spin-polarised): from 6.1 min to 38 min (both of those: 175 k-points) on 16 vCPUs (Intel Xeon), summing to 73 min.", "r²SCAN single point with electric field gradients (24 atoms, 392 k-points, spin-polarised): 31 min on 32 vCPUs (Intel Xeon).", "Together these used 36 vCPU-hours."]}}